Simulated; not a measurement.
{"formula": "CuZn2GaTe4", "space_group": "I-42m", "property": "infrared spectrum", "method": {"name": "r²SCAN+rVV10, from the harmonic vibrations at Γ and the Born charges, with the response to a field in r²SCAN", "program": "dft", "known_error": "In our tests of r²SCAN on 200 measured infrared and Raman lines of 41 crystals, half of the frequencies were within 1.6% and nine in ten within 7%, soft ones worst, but no intensity was compared with a measurement."}, "notes": ["By symmetry, the optical modes are 2A1 + 2B1, seen in Raman spectra alone; 4B2 + 6E, seen in both Raman and infrared spectra; and A2, seen in neither.", "The lines are at their harmonic, transverse frequencies. Stability away from Γ wasn't calculated. Only some are described one by one, mostly the strongest. Intensities are areas, averaged over directions and for a mole of the formula as it's written. A relative one has the largest as 100. Brackets give the direction of the field that is absorbed. Only the main shares of the kinetic energy are given. A line with no motion named may still stretch bonds.", "The values leave out spin–orbit coupling.", "The remaining notes are on the crystal's structure and ground state.", "r²SCAN+rVV10 puts Cu's and Ag's filled d levels too high, so such a compound's gap is typically 0.6 to 1.1 eV too narrow, and can close.", "With spin–orbit coupling a gap in r²SCAN+rVV10 is usually too narrow, so it needn't be nearer the real one than the gap without."], "structure": {"cell": {"a": 6.043, "c": 12.049}, "sites": [["Cu", "2a", 0, 0, 0], ["Zn", "4d", 0, 0.5, 0.25], ["Ga", "2b", 0, 0, 0.5], ["Te", "8i", 0.245, 0.245, 0.1228]], "relaxed_in": "r²SCAN+rVV10", "starting_structure": "a calculated one from the Materials Project"}, "values": {"infrared_active_lines": 10, "strongest_line_cm-1": 203, "its_intensity_km_per_mol": 332, "total_intensity_km_per_mol": 959, "highest_polar_longitudinal_frequency_cm-1": 216, "lines": [{"frequency_cm-1": 56, "symmetry": "E (⊥ c)", "relative_intensity": 0, "raman_active": true, "kinetic_energy": "Te 55%, Zn 23%, Cu 15%"}, {"frequency_cm-1": 154, "symmetry": "E (⊥ c)", "relative_intensity": 4, "raman_active": true, "kinetic_energy": "Cu 57%, Zn 29%", "motion": "stretches Cu–Te"}, {"frequency_cm-1": 180, "symmetry": "E (⊥ c)", "relative_intensity": 13, "raman_active": true, "kinetic_energy": "Zn 49%, Te 41%", "motion": "stretches Zn–Te"}, {"frequency_cm-1": 182, "symmetry": "E (⊥ c)", "relative_intensity": 69, "raman_active": true, "kinetic_energy": "Zn 57%, Te 41%", "motion": "stretches Zn–Te"}, {"frequency_cm-1": 184, "symmetry": "B2 (∥ c)", "relative_intensity": 78, "raman_active": true, "kinetic_energy": "Zn 69%, Te 27%", "motion": "stretches Zn–Te"}, {"frequency_cm-1": 203, "symmetry": "E (⊥ c)", "relative_intensity": 100, "raman_active": true, "kinetic_energy": "Ga 68%, Te 30%"}, {"frequency_cm-1": 205, "symmetry": "B2 (∥ c)", "relative_intensity": 21, "raman_active": true, "kinetic_energy": "Ga 65%, Te 31%"}], "all_absorbing_lines_cm-1": [56, 76, 78, 154, 165, 180, 182, 184, 203, 205], "their_relative_intensities": [1, 0, 1, 4, 1, 13, 69, 78, 100, 21]}, "ground_state": {"method": "r²SCAN+rVV10", "program": "dft", "energy_above_hull_meV_per_atom": 5, "magnetic_order": "none"}, "notes_on_the_results": {"notes": ["The Born charges, as means over directions and each element's atoms, are 0.72 for Cu, 1.99 for Zn, 2.53 for Ga and −1.81 for Te."]}, "run_times": {"this_property": ["r²SCAN+rVV10 finite-difference Γ-point phonons with their ground state (8 atoms, 5×5×5 k-mesh): 2.3 min on 16 vCPUs (AMD EPYC).", "r²SCAN DFPT permittivity and Born charges with their ground state (8 atoms, 5×5×5 k-mesh, 10×10×10 k-mesh for the field's response in a reduced basis): 2.4 min on 16 vCPUs (AMD EPYC).", "Together these used 75 vCPU-minutes."]}}